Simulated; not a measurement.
{"formula": "LaGaGe2", "space_group": "P-3m1", "property": "orbital make-up of the electronic states", "method": {"name": "r²SCAN, with Löwdin's projections of the states", "program": "our DFT code", "known_error": "In our tests on 61 crystals, our DFT code and VASP agreed within 0.05 eV on a centre and 1 point on a share nine times in ten, but another choice of orbitals often changes a share by 10 to 60% of itself, and typically moves a centre by 0.1 eV, or by 0.3 for an early metal's d and 0.7 for a metal's p."}, "notes": ["Our DFT code projects the states on free atoms' orbitals, made orthogonal by Löwdin's method, and our own script averages over energy, so counts and shares are approximate.", "A shell's centre is the mean energy of the middle 80% of its filled states, over all its element's atoms, and its marks are the means around their 10% and 90% points. Its count includes its share of the bonds, so a formally empty shell has one too.", "Energies are from the Fermi level, and states are counted down to −12 eV, or −17 for La 5d, Ga 4s, Ga 4p, Ge 4s and Ge 4p. A shell may have gaps between its marks, so its centre is a mean and needn't be a level. Weight in a distant band can pull a mark far out, and the centre too.", "Densities of states are of both spins, and are converged to about 5%, except beside narrow peaks and in dips. Those at the Fermi level are averaged over about 0.1 eV, so beside a steep edge they take in its tail.", "The rest of the states lies in shells that aren't named, such as most elements' outer s, or in no orbital, as between the atoms. Most metals' empty p shells aren't projected on, so their neighbours' counts and shares take in part of that weight.", "The d shell of La is wide enough to take in part of the neighbours' states, so its weight in the filled states and at the Fermi level can be too high.", "The f shell of La is empty in the free atom, so its count is mixed in from other states, and its weight in the filled states and at the Fermi level depends much on the projection."], "structure": {"cell": {"a": 4.366, "c": 11.252}, "sites": [["La", "2c", 0, 0, 0.1907], ["Ga", "2d", "1/3", "2/3", 0.4103], ["Ge", "2d", "1/3", "2/3", 0.0163], ["Ge", "2d", "1/3", "2/3", 0.6377]], "relaxed_in": "r²SCAN", "starting_structure": "a calculated one, made by putting other elements into a structure from the Materials Project or the Crystallography Open Database and relaxing it with the learned potential PET-OMat"}, "values": {"filled_shells": {"La 5d": {"electrons_per_atom": 2.1, "centre_eV": -2.56, "lower_mark_eV": -8.2, "upper_mark_eV": -0.5}, "La 4f": {"electrons_per_atom": 0.2, "centre_eV": -1.52, "lower_mark_eV": -5.3, "upper_mark_eV": -0.1}, "Ga 4s": {"electrons_per_atom": 1.1, "centre_eV": -6.76, "lower_mark_eV": -10.8, "upper_mark_eV": -2.3}, "Ga 4p": {"electrons_per_atom": 1.8, "centre_eV": -4.28, "lower_mark_eV": -9.7, "upper_mark_eV": -1.3}, "Ge 4s": {"electrons_per_atom": 1.3, "centre_eV": -8.75, "lower_mark_eV": -11.1, "upper_mark_eV": -3.5}, "Ge 4p": {"electrons_per_atom": 2.8, "centre_eV": -3.17, "lower_mark_eV": -7.3, "upper_mark_eV": -1.0}}, "states_at_the_fermi_level_per_eV_per_atom": 0.53, "mean_states_per_eV_per_atom_in_ranges_from_the_fermi_level": {"−1.5 to 0 eV": 0.4, "−0.3 to 0 eV": 0.36, "0 to 0.3 eV": 0.39, "0 to 1.5 eV": 0.53}, "shares_at_the_fermi_level_percent": {"Ge 4p": 28, "La 5d": 23, "Ga 4p": 14, "Ga 4s": 13, "Ge 4s": 9, "La 4f": 8, "the rest": 4}, "states_at_the_fermi_level_per_eV_per_atom_of_its_element": {"La 5d": 0.48, "La 4f": 0.17, "Ga 4s": 0.28, "Ga 4p": 0.3, "Ge 4s": 0.091, "Ge 4p": 0.3}}, "ground_state": {"method": "r²SCAN", "program": "our DFT code", "energy_above_hull_meV_per_atom": 64, "magnetic_order": "none"}, "notes_on_the_results": {"notes": ["Within 1.5 eV of the Fermi level the density of states, per eV and atom and averaged over about 0.1 eV, is highest (1.03) at the upper end of that range. Within 1.5 eV of the Fermi level it is lowest (0.27) at −0.25 eV."]}, "run_times": {"this_property": ["Our DFT code, r²SCAN single point with density of states (8 atoms, 324 k-points, 1,734-point k-mesh for the density of states): 17 s on 16 vCPUs (AMD EPYC)."]}}